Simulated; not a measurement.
{"formula": "Sc4HfIn5", "space_group": "P4/mmm", "property": "altermagnetism and spin splitting", "method": {"name": "r²SCAN", "program": "dft", "known_error": "Its classing of a given order agreed with a second analysis for all 137 antiferromagnets in our tests, so it is as sure as the calculated order and structure."}, "notes": ["The values leave out spin–orbit coupling.", "The remaining notes are on the crystal's structure and ground state.", "r²SCAN can give a metal moments that are too large, or that the real one lacks, and can choose the wrong order."], "caution": "The crystal's structure or ground state is in some doubt; see the notes after the results.", "structure": {"cell": {"a": 3.167, "c": 21.963}, "sites": [["Sc", "2g", 0, 0, 0.1988], ["Sc", "2g", 0, 0, 0.3997], ["Hf", "1a", 0, 0, 0], ["In", "1d", 0.5, 0.5, 0.5], ["In", "2h", 0.5, 0.5, 0.0991], ["In", "2h", 0.5, 0.5, 0.2996]], "relaxed_in": "r²SCAN", "starting_structure": "a calculated one from the Alexandria database"}, "values": {"is_altermagnet": false, "largest_spin_moment_within_a_sphere_μB": 0.42}, "ground_state": {"method": "r²SCAN", "program": "dft", "energy_above_hull_meV_per_atom": 1, "magnetic_order": "antiferromagnetic", "kind_of_order_is_decided_in_this_method": false}, "notes_on_the_results": {"notes": ["In the calculated order, spins are parallel out to 3.17 Å, and opposed in all of the Sc2–Sc2 pairs at 4.41 Å and in all of the Sc1–Sc2 pairs at 4.41 Å. An element's sites are numbered as they come in the structure. The real crystal's pattern can be another.", "It isn't an altermagnet, since an inversion takes one spin's atoms to the other's, which makes the two spins' bands the same at every k-point. None of the orders that were searched is one.", "The remaining notes are on the crystal's structure and ground state.", "The magnetic order is undecided, since the lowest states are too close to rank with confidence."]}}